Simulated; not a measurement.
{"formula": "TaN", "space_group": "P-62m", "property": "dilute substitutional solute", "of": {"solute": "Ti", "on_the_site_of": "Ta"}, "method": {"name": "r²SCAN supercell, relaxed in a fixed cell and corrected for its strain", "program": "dft", "known_error": "In pure non-magnetic metals, plain r²SCAN missed 22 measured heats of solution by 0.13 eV on average and up to 0.5, 32 changes of volume by 0.6 Å³ and up to 3.8, with transition metals' the worst, and 18 bindings with a vacancy by 0.07 eV and up to 0.2, and all three heats at saturation were 0.3 to 0.7 eV too high; no compound was checked."}, "notes": ["One atom of Ti took the place of one of Ta in a supercell of 72 atoms that repeats every 10.2 Å, and the atoms were relaxed in the fixed cell. Each of two unlike sites was calculated.", "No site between the atoms was calculated. Each relaxation kept its starting symmetry, so a lower form with less would have been missed. Zero-point motion and the entropy of vibrations are left out.", "An element's sites are numbered in the order in which the structure lists them.", "The values leave out spin–orbit coupling."], "structure": {"cell": {"a": 5.201, "c": 2.908}, "sites": [["Ta", "1a", 0, 0, 0], ["Ta", "2d", "1/3", "2/3", 0.5], ["N", "3f", 0.3923, 0, 0]], "relaxed_in": "r²SCAN", "starting_structure": "a measured one from the Crystallography Open Database"}, "values": {"replaces": "Ta", "site": ["Ta", "2d", "1/3", "2/3", 0.5], "heat_of_solution_from_its_element_eV": -3.07, "chemical_potential_of_the_replaced_atom_for_that_heat_from_its_element_eV": -1.69, "heat_of_solution_at_saturation_eV": -0.22, "change_of_volume_Å3_per_solute_atom": -2.3}, "ground_state": {"method": "r²SCAN", "program": "dft", "energy_above_hull_meV_per_atom": 0, "magnetic_order": "none"}, "notes_on_the_results": {"notes": ["Its heat of solution on Ta2 is −3.07 eV, counted from ω-Ti (space group P6/mmm, lower in r²SCAN than its usual form), so dissolving it gives off heat. That is for the growth of the host that favours the solute most, with a chemical potential, counted from the element at 0 K, of −1.69 eV for Ta, in equilibrium with N₂ gas at 1000 K and 1 bar. It would be −2.70 eV on Ta1. At saturation the heat on Ta2 is −0.22 eV, with chemical potentials, counted from the elements at 0 K, of −1.56 eV for Ti and −0.39 eV for Ta, in equilibrium with solid TiN from the Materials Project. With little or no cost even then, it may dissolve far beyond the dilute limit, or form a compound that isn't listed. The other elements' sites weren't calculated, and may be cheaper.", "Relaxing moves the nearest atoms: 6 N by under 0.01 Å on average. By the cell's stress and the host's bulk modulus, each atom of Ti would shrink the crystal by 2.3 Å³, or 20% of a mean atom's volume. The Ti has next to no moment."]}, "run_times": {"this_property": ["Choice of a supercell: 3 s on 16 vCPUs (Intel Xeon).", "r²SCAN single point, 3 runs (6 atoms, 2,592 k-points): 24 to 29 s each on 4 vCPUs (AMD EPYC), summing to 80 s.", "r²SCAN single point, 4 runs (72 atoms): from 62 s (3×3×3 k-mesh, spin-polarised) to 3.1 min (6×6×6 k-mesh) on 16 vCPUs (AMD EPYC), summing to 7.9 min.", "r²SCAN relaxation in a fixed cell, 4 runs (72 atoms, 3×3×3 k-mesh): from 44 s to 54 s (both of those: 5 steps) on 16 vCPUs, summing to 3.2 min.", "Together these used 3.1 vCPU-hours.", "Its runs, timed or not, include those on the perfect crystal, but not any shared ones behind its elements' energies and its competing phases."]}}